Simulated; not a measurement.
{"formula": "Al2(PO4)(OH)3", "space_group": "C2/m", "property": "infrared spectrum", "method": {"name": "r²SCAN, from the harmonic vibrations at Γ and the Born charges", "program": "dft", "known_error": "In our tests of r²SCAN on 200 measured infrared and Raman lines of 41 crystals, half of the frequencies were within 1.6% and nine in ten within 7%, soft ones worst, but no intensity was compared with a measurement."}, "notes": ["By symmetry, the optical modes are 22Ag + 17Bg, seen in Raman spectra alone; and 15Au + 21Bu, seen in infrared spectra alone.", "Only a few kinds of bond are examined in naming a mode's motion, so it may also stretch others.", "The lines are at their harmonic, transverse frequencies. Stability away from Γ wasn't calculated. Intensities are areas, averaged over directions and for a mole of the formula as it's written. A relative one has the largest as 100, and is null where symmetry forbids the line. Brackets give the direction of the field that is absorbed. Only the main shares of the kinetic energy are given.", "Harmonic stretches of bonds to H lie several per cent above the real ones.", "The remaining notes are on the crystal's structure and ground state.", "The gap in r²SCAN is typically 20 to 30% too narrow, by our tests."], "caution": "Some of these results are doubtful; see the notes after them.", "structure": {"cell": {"a": 13.173, "b": 8.016, "c": 5.071, "beta": 112.35}, "sites": [["Al", "4g", 0, 0.1989, 0], ["Al", "4i", 0.1868, 0, 0.9735], ["H", "4i", 0.1309, 0, 0.3977], ["H", "8j", 0.1037, 0.2497, 0.6786], ["P", "4i", 0.3508, 0, 0.6226], ["O", "4i", 0.0864, 0, 0.1949], ["O", "4i", 0.2549, 0, 0.7244], ["O", "4i", 0.3028, 0, 0.2943], ["O", "8j", 0.0801, 0.3423, 0.2855], ["O", "8j", 0.105, 0.1813, 0.8367]], "relaxed_in": "r²SCAN", "starting_structure": "a calculated one from the Materials Project"}, "values": {"infrared_active_lines": 36, "strongest_line_cm-1": 3702, "its_intensity_km_per_mol": 1131, "total_intensity_km_per_mol": 10092, "highest_polar_longitudinal_frequency_cm-1": 3730, "lines": [{"frequency_cm-1": 22, "symmetry": "Bg", "relative_intensity": null, "raman_active": true, "kinetic_energy": "O 88%", "motion": "turns PO₄ groups"}, {"frequency_cm-1": 71, "symmetry": "Bg", "relative_intensity": null, "raman_active": true, "kinetic_energy": "O 84%", "motion": "turns PO₄ groups"}, {"frequency_cm-1": 120, "symmetry": "Bg", "relative_intensity": null, "raman_active": true, "kinetic_energy": "O 73%, P 17%", "motion": "shifts PO₄ groups"}, {"frequency_cm-1": 137, "symmetry": "Ag", "relative_intensity": null, "raman_active": true, "kinetic_energy": "O 65%, P 18%, Al 16%"}, {"frequency_cm-1": 151, "symmetry": "Au (∥ b)", "relative_intensity": 0, "raman_active": false, "kinetic_energy": "O 98%", "motion": "turns PO₄ groups"}, {"frequency_cm-1": 162, "symmetry": "Ag", "relative_intensity": null, "raman_active": true, "kinetic_energy": "O 53%, P 23%, Al 23%", "motion": "shifts PO₄ groups"}, {"frequency_cm-1": 180, "symmetry": "Au (∥ b)", "relative_intensity": 0, "raman_active": false, "kinetic_energy": "O 94%", "motion": "turns PO₄ groups"}, {"frequency_cm-1": 183, "symmetry": "Bu (⊥ b)", "relative_intensity": 0, "raman_active": false, "kinetic_energy": "O 93%", "motion": "turns PO₄ groups"}, {"frequency_cm-1": 221, "symmetry": "Au (∥ b)", "relative_intensity": 0, "raman_active": false, "kinetic_energy": "O 91%"}, {"frequency_cm-1": 224, "symmetry": "Bg", "relative_intensity": null, "raman_active": true, "kinetic_energy": "O 85%", "motion": "shifts OH groups"}, {"frequency_cm-1": 228, "symmetry": "Ag", "relative_intensity": null, "raman_active": true, "kinetic_energy": "O 84%", "motion": "shifts OH groups"}, {"frequency_cm-1": 250, "symmetry": "Bg", "relative_intensity": null, "raman_active": true, "kinetic_energy": "O 64%, Al 32%"}, {"frequency_cm-1": 251, "symmetry": "Bu (⊥ b)", "relative_intensity": 9, "raman_active": false, "kinetic_energy": "O 58%, Al 32%"}, {"frequency_cm-1": 252, "symmetry": "Ag", "relative_intensity": null, "raman_active": true, "kinetic_energy": "O 78%", "motion": "turns PO₄ groups"}, {"frequency_cm-1": 286, "symmetry": "Au (∥ b)", "relative_intensity": 6, "raman_active": false, "kinetic_energy": "O 66%, Al 25%"}, {"frequency_cm-1": 289, "symmetry": "Bu (⊥ b)", "relative_intensity": 0, "raman_active": false, "kinetic_energy": "O 82%", "motion": "shifts OH groups"}, {"frequency_cm-1": 298, "symmetry": "Bg", "relative_intensity": null, "raman_active": true, "kinetic_energy": "Al 48%, O 46%"}, {"frequency_cm-1": 328, "symmetry": "Bu (⊥ b)", "relative_intensity": 20, "raman_active": false, "kinetic_energy": "O 72%, Al 23%"}, {"frequency_cm-1": 343, "symmetry": "Ag", "relative_intensity": null, "raman_active": true, "kinetic_energy": "Al 54%, O 46%", "motion": "stretches Al–O"}, {"frequency_cm-1": 345, "symmetry": "Bu (⊥ b)", "relative_intensity": 2, "raman_active": false, "kinetic_energy": "Al 45%, O 45%"}, {"frequency_cm-1": 351, "symmetry": "Bg", "relative_intensity": null, "raman_active": true, "kinetic_energy": "Al 54%, O 43%"}, {"frequency_cm-1": 352, "symmetry": "Au (∥ b)", "relative_intensity": 25, "raman_active": false, "kinetic_energy": "Al 72%, O 26%"}, {"frequency_cm-1": 374, "symmetry": "Ag", "relative_intensity": null, "raman_active": true, "kinetic_energy": "O 82%", "motion": "shifts OH groups"}, {"frequency_cm-1": 376, "symmetry": "Bu (⊥ b)", "relative_intensity": 40, "raman_active": false, "kinetic_energy": "O 67%, Al 31%"}, {"frequency_cm-1": 392, "symmetry": "Au (∥ b)", "relative_intensity": 12, "raman_active": false, "kinetic_energy": "O 84%"}, {"frequency_cm-1": 407, "symmetry": "Ag", "relative_intensity": null, "raman_active": true, "kinetic_energy": "O 92%", "motion": "bends PO₄ groups"}, {"frequency_cm-1": 413, "symmetry": "Bg", "relative_intensity": null, "raman_active": true, "kinetic_energy": "O 85%", "motion": "bends PO₄ groups"}, {"frequency_cm-1": 424, "symmetry": "Au (∥ b)", "relative_intensity": 17, "raman_active": false, "kinetic_energy": "O 86%", "motion": "bends PO₄ groups"}, {"frequency_cm-1": 433, "symmetry": "Bu (⊥ b)", "relative_intensity": 22, "raman_active": false, "kinetic_energy": "O 68%, Al 25%"}, {"frequency_cm-1": 446, "symmetry": "Bg", "relative_intensity": null, "raman_active": true, "kinetic_energy": "O 56%, H 25%, Al 18%", "motion": "shifts OH groups"}, {"frequency_cm-1": 460, "symmetry": "Ag", "relative_intensity": null, "raman_active": true, "kinetic_energy": "O 61%, Al 35%"}, {"frequency_cm-1": 481, "symmetry": "Bu (⊥ b)", "relative_intensity": 12, "raman_active": false, "kinetic_energy": "H 49%, O 43%"}, {"frequency_cm-1": 485, "symmetry": "Ag", "relative_intensity": null, "raman_active": true, "kinetic_energy": "O 51%, Al 29%, H 16%"}, {"frequency_cm-1": 513, "symmetry": "Bg", "relative_intensity": null, "raman_active": true, "kinetic_energy": "H 64%, O 28%", "motion": "turns OH groups"}, {"frequency_cm-1": 535, "symmetry": "Bu (⊥ b)", "relative_intensity": 36, "raman_active": false, "kinetic_energy": "O 58%, P 24%", "motion": "bends PO₄ groups"}, {"frequency_cm-1": 540, "symmetry": "Ag", "relative_intensity": null, "raman_active": true, "kinetic_energy": "O 59%, Al 30%", "motion": "stretches Al–O"}, {"frequency_cm-1": 540, "symmetry": "Au (∥ b)", "relative_intensity": 0, "raman_active": false, "kinetic_energy": "O 54%, H 44%", "motion": "shifts OH groups"}, {"frequency_cm-1": 555, "symmetry": "Bu (⊥ b)", "relative_intensity": 8, "raman_active": false, "kinetic_energy": "O 44%, Al 34%, H 17%"}, {"frequency_cm-1": 558, "symmetry": "Ag", "relative_intensity": null, "raman_active": true, "kinetic_energy": "O 51%, H 40%"}, {"frequency_cm-1": 584, "symmetry": "Au (∥ b)", "relative_intensity": 27, "raman_active": false, "kinetic_energy": "O 49%, H 47%"}, {"frequency_cm-1": 603, "symmetry": "Ag", "relative_intensity": null, "raman_active": true, "kinetic_energy": "O 54%, P 21%"}, {"frequency_cm-1": 612, "symmetry": "Au (∥ b)", "relative_intensity": 0, "raman_active": false, "kinetic_energy": "O 52%, P 31%", "motion": "bends PO₄ groups"}, {"frequency_cm-1": 620, "symmetry": "Bg", "relative_intensity": null, "raman_active": true, "kinetic_energy": "O 53%, Al 36%", "motion": "stretches Al–O"}, {"frequency_cm-1": 623, "symmetry": "Bu (⊥ b)", "relative_intensity": 12, "raman_active": false, "kinetic_energy": "O 43%, Al 27%, P 18%", "motion": "stretches Al–O"}, {"frequency_cm-1": 627, "symmetry": "Bg", "relative_intensity": null, "raman_active": true, "kinetic_energy": "O 52%, P 29%, Al 16%", "motion": "bends PO₄ groups"}, {"frequency_cm-1": 633, "symmetry": "Ag", "relative_intensity": null, "raman_active": true, "kinetic_energy": "O 54%, H 15%, P 15%", "motion": "stretches Al–O"}, {"frequency_cm-1": 633, "symmetry": "Bu (⊥ b)", "relative_intensity": 32, "raman_active": false, "kinetic_energy": "O 52%, Al 41%", "motion": "shifts OH groups"}, {"frequency_cm-1": 646, "symmetry": "Ag", "relative_intensity": null, "raman_active": true, "kinetic_energy": "O 64%"}, {"frequency_cm-1": 656, "symmetry": "Bu (⊥ b)", "relative_intensity": 4, "raman_active": false, "kinetic_energy": "O 62%, P 19%", "motion": "stretches Al–O"}, {"frequency_cm-1": 714, "symmetry": "Au (∥ b)", "relative_intensity": 15, "raman_active": false, "kinetic_energy": "O 53%, Al 36%", "motion": "shifts OH groups"}, {"frequency_cm-1": 729, "symmetry": "Bu (⊥ b)", "relative_intensity": 12, "raman_active": false, "kinetic_energy": "Al 42%, O 41%", "motion": "stretches Al–O"}, {"frequency_cm-1": 731, "symmetry": "Ag", "relative_intensity": null, "raman_active": true, "kinetic_energy": "O 45%, Al 27%, H 17%", "motion": "stretches Al–O"}, {"frequency_cm-1": 740, "symmetry": "Bg", "relative_intensity": null, "raman_active": true, "kinetic_energy": "O 50%, Al 45%", "motion": "stretches Al–O"}, {"frequency_cm-1": 903, "symmetry": "Bu (⊥ b)", "relative_intensity": 47, "raman_active": false, "kinetic_energy": "H 85%", "motion": "turns OH groups"}, {"frequency_cm-1": 929, "symmetry": "Bg", "relative_intensity": null, "raman_active": true, "kinetic_energy": "H 87%", "motion": "turns OH groups"}, {"frequency_cm-1": 930, "symmetry": "Ag", "relative_intensity": null, "raman_active": true, "kinetic_energy": "H 83%", "motion": "turns OH groups"}, {"frequency_cm-1": 950, "symmetry": "Au (∥ b)", "relative_intensity": 50, "raman_active": false, "kinetic_energy": "H 85%", "motion": "turns OH groups"}, {"frequency_cm-1": 1002, "symmetry": "Bu (⊥ b)", "relative_intensity": 67, "raman_active": false, "kinetic_energy": "H 75%, O 19%", "motion": "turns OH groups"}, {"frequency_cm-1": 1012, "symmetry": "Bg", "relative_intensity": null, "raman_active": true, "kinetic_energy": "H 74%, O 20%", "motion": "turns OH groups"}, {"frequency_cm-1": 1023, "symmetry": "Ag", "relative_intensity": null, "raman_active": true, "kinetic_energy": "H 64%, O 27%", "motion": "turns OH groups"}, {"frequency_cm-1": 1035, "symmetry": "Au (∥ b)", "relative_intensity": 12, "raman_active": false, "kinetic_energy": "H 87%", "motion": "turns OH groups"}, {"frequency_cm-1": 1072, "symmetry": "Bu (⊥ b)", "relative_intensity": 76, "raman_active": false, "kinetic_energy": "O 64%, P 29%", "motion": "stretches P–O antisymmetrically"}, {"frequency_cm-1": 1074, "symmetry": "Ag", "relative_intensity": null, "raman_active": true, "kinetic_energy": "O 59%, P 27%", "motion": "stretches P–O antisymmetrically"}, {"frequency_cm-1": 1103, "symmetry": "Bu (⊥ b)", "relative_intensity": 0, "raman_active": false, "kinetic_energy": "O 94%", "motion": "stretches P–O symmetrically"}, {"frequency_cm-1": 1109, "symmetry": "Ag", "relative_intensity": null, "raman_active": true, "kinetic_energy": "O 93%", "motion": "stretches P–O symmetrically"}, {"frequency_cm-1": 1133, "symmetry": "Bg", "relative_intensity": null, "raman_active": true, "kinetic_energy": "O 55%, P 32%", "motion": "stretches P–O antisymmetrically"}, {"frequency_cm-1": 1143, "symmetry": "Bu (⊥ b)", "relative_intensity": 53, "raman_active": false, "kinetic_energy": "O 61%, P 31%", "motion": "stretches P–O antisymmetrically"}, {"frequency_cm-1": 1157, "symmetry": "Ag", "relative_intensity": null, "raman_active": true, "kinetic_energy": "O 56%, P 30%", "motion": "stretches P–O antisymmetrically"}, {"frequency_cm-1": 1179, "symmetry": "Au (∥ b)", "relative_intensity": 51, "raman_active": false, "kinetic_energy": "O 61%, P 33%", "motion": "stretches P–O antisymmetrically"}, {"frequency_cm-1": 3585, "symmetry": "Bu (⊥ b)", "relative_intensity": 73, "raman_active": false, "kinetic_energy": "H 94%", "motion": "stretches O–H"}, {"frequency_cm-1": 3588, "symmetry": "Ag", "relative_intensity": null, "raman_active": true, "kinetic_energy": "H 94%", "motion": "stretches O–H"}, {"frequency_cm-1": 3688, "symmetry": "Au (∥ b)", "relative_intensity": 48, "raman_active": false, "kinetic_energy": "H 94%", "motion": "stretches O–H"}, {"frequency_cm-1": 3691, "symmetry": "Bg", "relative_intensity": null, "raman_active": true, "kinetic_energy": "H 94%", "motion": "stretches O–H"}, {"frequency_cm-1": 3697, "symmetry": "Ag", "relative_intensity": null, "raman_active": true, "kinetic_energy": "H 94%", "motion": "stretches O–H"}, {"frequency_cm-1": 3702, "symmetry": "Bu (⊥ b)", "relative_intensity": 100, "raman_active": false, "kinetic_energy": "H 94%", "motion": "stretches O–H"}]}, "ground_state": {"method": "r²SCAN", "program": "dft", "energy_above_hull_meV_per_atom": 0, "magnetic_order": "none"}, "notes_on_the_results": {"notes": ["The Born charges, as means over directions and each element's atoms, are 2.98 for Al, 0.56 for H, 3.55 for P and −1.60 for O. A line's dipole needn't follow from the mean Born charges, since their principal values run from 0.36 to 0.97 for H and from −2.82 to −1.02 for O.", "The lowest vibration at Γ, at 22 cm⁻¹, is too near zero to tell whether the crystal would distort."]}, "run_times": {"this_property": ["r²SCAN DFPT Γ-point phonons, permittivity and Born charges with their ground state (26 atoms, 36 k-points, further k-points of its own for the field's response): 26 s on 16 vCPUs (AMD EPYC)."]}}